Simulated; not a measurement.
{"formula": "Na7H5O", "space_group": "Cmcm", "property": "refractive index and optical absorption", "method": {"name": "r²SCAN by independent particles, moved to HSE06's gap, without excitons, local fields, phonons or spin–orbit coupling", "program": "dft", "known_error": "In our tests on 54 crystals with direct gaps over 1.2 eV, it missed the refractive index measured below the gap by 3% on average, while Abbe numbers were about a quarter too high, and absorption near the edge was often only half the measured."}, "notes": ["The onsets share the error of HSE06's gap. In our tests on 150 semiconductors to which it gave 1 to 4 eV, HSE06 missed the measured gap by 0.3 eV on average, and was up to about 1 eV too narrow in ionic ones.", "Coordinates of k are in the reciprocal axes of the conventional cell.", "The remaining notes are on the crystal's structure and ground state.", "The gap in r²SCAN is typically 20 to 30% too narrow, by our tests."], "structure": {"cell": {"a": 3.346, "b": 11.198, "c": 19.392}, "sites": [["Na", "4c", 0, 0.4311, 0.25], ["Na", "8f", 0, 0.0923, 0.6144], ["Na", "8f", 0, 0.198, 0.1828], ["Na", "8f", 0, 0.3654, 0.5367], ["O", "4c", 0, 0.7961, 0.25], ["H", "4a", 0, 0, 0], ["H", "8f", 0, 0.2746, 0.0737], ["H", "8f", 0, 0.4577, 0.6493]], "relaxed_in": "r²SCAN", "starting_structure": "a calculated one from the Alexandria database"}, "values": {"refractive_index_at_long_wavelengths": 1.64, "electronic_permittivity": 2.7, "refractive_index_at_589_nm": 1.69, "refractive_index_at_589_nm_by_polarisation": {"along a": 1.66, "along b": 1.7, "along c": 1.71}, "birefringence_at_long_wavelengths": 0.039, "birefringence_at_589_nm": 0.044, "abbe_number": 19, "onset_of_direct_absorption_at_1_per_μm_eV": 3.86, "onset_above_band_gap_eV": 0.05, "onset_of_direct_absorption_at_10_per_μm_eV": 4.69, "direct_absorption_at_589_nm_per_μm": 0, "efficiency_of_an_ideal_solar_cell_0.5_μm_thick_by_direct_absorption_percent": 0.1}, "ground_state": {"method": "r²SCAN", "program": "dft", "energy_above_hull_meV_per_atom": 35, "magnetic_order": "none"}, "notes_on_the_results": {"notes": ["Every transition is moved up by 0.83 eV, which makes the least direct gap 3.82 eV, as in HSE06. That is also its band gap.", "The transition across r²SCAN's least direct gap, at a point near k = (0, 0.5, 0), is weak: its Kane energy 2|p|²/m is 0.22 eV, as a mean over polarisations (0.65 along a, 0.00 along b and 0.00 along c). That is summed over the 2 transitions within about 0.03 eV of the lowest. The first transition at that point whose mean Kane energy is 1 eV or more lies 1.92 eV higher.", "Some polarisation reaches 1 per μm at 3.82 eV, and at 4.62 eV all of them do, a spread of 0.80 eV. By axis, it is first reached at 3.82 eV along a, 4.47 eV along b and 4.62 eV along c.", "Up to 11 eV, the mean ε₂, smoothed by 0.1 eV, has peaks of 1.8 at 5.1 eV and 6.3 at 6.9 eV."]}, "run_times": {"this_property": ["HSE06 single point with band energies (26 atoms, 40 k-points, bands at 6 k-points): 33 s on 16 vCPUs (Intel Xeon).", "r²SCAN single point with independent-particle optics (26 atoms, 48 k-points, 24-point k-mesh for the optics, 152 bands, k·p interpolation between the k-points): 1.9 min on 4 vCPUs (Intel Xeon).", "r²SCAN single point with independent-particle optics (26 atoms, 48 k-points, 1 k-point for the optics, 41 empty bands): 34 s on 4 vCPUs (Intel Xeon).", "Together these used 19 vCPU-minutes."]}}